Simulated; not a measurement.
{"formula": "Li3AuSe2", "space_group": "Ibam", "property": "band gap", "method": {"name": "HSE06, without phonons or spin–orbit coupling, but for the values that name the coupling", "program": "dft", "known_error": "In our tests on 150 semiconductors to which it gave 1 to 4 eV, HSE06 missed the measured gap by 0.3 eV on average, and was up to about 1 eV too narrow in ionic ones."}, "notes": ["The change that spin–orbit coupling makes to the gap is from HSE06 made self-consistent with it.", "In our tests on 16 gaps under 4 eV, HSE06 with the coupling was 0.2 eV narrower than measured on average, and it can be 1 eV narrower in an ionic crystal.", "Coordinates of k are in the reciprocal axes of the conventional cell."], "caution": "The crystal's structure or ground state is in some doubt; see the notes after the results.", "structure": {"cell": {"a": 6.087, "b": 11.684, "c": 6.59}, "sites": [["Li", "4a", 0, 0, 0.25], ["Li", "8g", 0, 0.2786, 0.25], ["Au", "4d", 0.5, 0, 0], ["Se", "8j", 0.2046, 0.141, 0]], "relaxed_in": "r²SCAN", "starting_structure": "a calculated one, made by putting other elements into a structure from the Materials Project or the Crystallography Open Database and relaxing it with the learned potential PET-OMat"}, "values": {"band_gap_eV": 2.86, "gap_type": "indirect", "valence_top_at": "zone-boundary point k = (0.5, 0.5, 0)", "conduction_bottom_at": "zone-boundary point k = (0, 1, 0)", "least_direct_gap_eV": 3.04, "least_direct_gap_at": "zone-boundary point k = (0, 1, 0)", "band_gap_with_spin_orbit_eV": 2.72, "least_direct_gap_with_spin_orbit_eV": 2.83}, "ground_state": {"method": "r²SCAN", "program": "dft", "energy_above_hull_meV_per_atom": 2, "band_gap_eV": 2.48, "band_gap_with_spin_orbit_eV": 2.32, "magnetic_order": "none"}, "notes_on_the_results": {"notes": ["The remaining notes are on the crystal's structure and ground state.", "Learned potentials relaxed some other structures of this formula and put them higher, and DFT didn't calculate them, so one may still be lower."]}, "run_times": {"this_property": ["HSE06 single point with band energies, 2 runs (12 atoms, bands at 1 k-point): 6 s (16 k-points) and 38 s (48 k-points) on 16 vCPUs.", "HSE06+SOC single point with band energies (12 atoms, 16 k-points, bands at 1 k-point): 46 s on 16 vCPUs (AMD EPYC).", "Together these used 24 vCPU-minutes."]}}